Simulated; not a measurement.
{"property": "formation energy and charge levels of a defect in a 2D semiconductor or insulator", "host": "monolayer HfS₂ (1T)", "formula": "HfS2", "defect": "Zr on a site of S", "symbol": "Zr_S", "series": ["Atoms on a site of S, in monolayer HfS₂, with what is put in changing", "Monolayers with Zr on the site of an anion, with the host changing"], "method": "Plane-wave PAW DFT in our DFT code, on a free-standing monolayer that repeats only in its plane, with no symmetry and no vibrations. r²SCAN+rVV10 made 85 rough relaxations in a cell of 36 sites at one k-point, from different sites, remade bonds, random moves and net spins, and from the lowest neutral shapes among 120 relaxations in a learned potential. The search had no starts from the learned potential PET-MAD. In 3,051 other cases its starts gave a neutral form over 0.1 eV (4% of a typical gap) below the other first starts' in 1.0%, and such a form of another defect in 2.4%. That test covered only neutral states. r²SCAN+rVV10 relaxed the lowest few at each charge in the main cell of 108 sites at Γ, and HSE06, which has no dispersion here, relaxed the lowest few of those, and each charge's shape at the next. r²SCAN+rVV10 also tried HSE06's lowest. rev-vdW-DF2 relaxed only r²SCAN+rVV10's lowest, or failing that HSE06's. Each of these three functionals has its own lattice, which is held. Forces were brought under 0.025 eV/Å. The charges from −2 to +2 were tried. The screened hybrid is a single point on HSE06's structure. It is r²SCAN with a share of exact exchange that follows the sheet's calculated screening, from 10% at short range to 100% at long range. Spin–orbit coupling is only in the values that name it, which are single points with any moment along the normal. Each listed charge's lowest state in the main cell was tested by our DFT code's search for lower electronic states. A charged cell is corrected to a lone defect by our own form of the dielectric-slab correction (after Komsa and others, Phys. Rev. X 4, 031044), with r²SCAN+rVV10's static polarisabilities and the far atoms' potentials.", "lab_check_and_known_error": "This kind missed its lab check for levels, sites and ionisation energies, and passed it for the type of doping. The levels were measured by tunnelling in Mo and W dichalcogenides on substrates, while these sheets are free, and are themselves uncertain by 0.1 to 0.35 eV. With spin–orbit shifts added, HSE06's one-electron levels missed 21 measured depths by 0.30 eV on average (14% of the gap, against a mark of 10%), mostly by being shallower, and ordered 87% of clearly different pairs rightly. Its charge transition levels missed 12 by 0.29 eV (15%), the screened hybrid's by 0.27 (14%), and both ordered only 55% rightly. HSE06 had the measured type of doping in 24 of 26 cases, and the site, shape or spin in 10 of 14, some of them measured on thicker crystals, and two hosts' ionisation energies missed by 3% on average. Before doubtful measurements were set aside those were 25 of 29, 10 of 15 and, for three hosts, 6%. No formation energy was checked against a measurement. In r²SCAN+rVV10, and mostly in Mo and W dichalcogenides, a cell about twice as large moved formation energies and levels by 0.02 eV on average (under 1% of the mean energy or gap), though a shallow carrier's can move by 0.2. In that functional VASP repeated 49 formation energies to 0.02 eV on average (0.7% of their mean size), and 99 levels to under 0.01 eV (0.3% of the gap). In 59 cases from across this kind, a search with three times the starts found an HSE06 state that was over 0.1 eV lower (4% of a typical gap) at 10 of 195 charges, by up to 0.85 eV, though at none in a Mo or W dichalcogenide.", "definitions": "A defect counts as named while its guests stay near their sites and no other atom leaves its own by most of a bond. Other defects of the same atoms, such as swaps, weren't searched in full. Charge transition levels are thermodynamic, between the lowest shapes and spins found at each charge, and include the weakly screened energy of charging a sheet in vacuum. Of the band gaps, only the screened hybrid's and G₀W₀'s have that energy too, so a level just beyond another method's edge (a negative depth) can be inside a free sheet's gap. The screened hybrid's depths can be a few tenths of an eV too large, as its gap is mostly wider than G₀W₀'s and lacks spin–orbit coupling. A substrate or a dielectric would narrow the gap, and make donors and acceptors shallower. A carrier spreads over the cell if its mean weight on the outer half of the atoms is over 60% of that on all. A charge that is only such a carrier isn't counted, and a method that doesn't hold a charge has no value for its levels. A defect that is positive at mid-gap acts as a donor, and one that is negative as an acceptor, while a neutral one may still be a deep trap. There two charges are given where a level lies within 0.1 eV, and a neutral defect's spread carrier counts as given up. The screening length is 2π times the in-plane polarisability. One-electron levels are Kohn–Sham eigenvalues above that method's valence band, aligned by the far atoms with no charge correction. They're among the ten bands on either side of the last filled one, less those that spread over the cell. Without spin or spin–orbit coupling each holds two electrons. HSE06's solid reservoirs have r²SCAN+rVV10's cells, which are scaled to its own minimum unless they hold layers, chains or molecules. In a limit that is rich in one of the host's elements, the monolayer sets the other's, and no further compound is considered. A method in which the monolayer is unstable against its elements has no such limits. Heights count from the bent sheet, and nearest atoms are in Å from the defect's middle, with z along the normal. Moments are Hirshfeld's. A small v is a vacancy.", "notes": ["Zr_S(+1) has another spin within 0.05 eV in HSE06, so its spin is undecided.", "Zr_S(0) has another spin within 0.05 eV in HSE06, so its spin is undecided.", "The charge +3 wasn't tried, and may be stable too.", "In HSE06 the charge -1 is stable over less than 0.15 eV, which is within the method's error.", "In the screened hybrid the charge -2 is stable over less than 0.15 eV, which is within the method's error."], "host_values": {"lattice_constants_Å": {"HSE06": [3.649], "r²SCAN+rVV10": [3.633], "rev-vdW-DF2": [3.629]}, "bonds_in_HSE06_Å": {"Hf–S": [2.55]}, "band_gap_eV": {"HSE06": 2.18, "screened hybrid": 3.05, "r²SCAN+rVV10": 1.63, "rev-vdW-DF2": 1.22, "r²SCAN+rVV10 with spin–orbit coupling": 1.56, "G₀W₀ from r²SCAN, on HSE06's structure": 3.04}, "valence_band_from_the_vacuum_eV": {"HSE06": -7.06, "screened hybrid": -7.5, "r²SCAN+rVV10": -6.71, "rev-vdW-DF2": -6.52, "r²SCAN+rVV10 with spin–orbit coupling": -6.64}, "static_screening_length_in_r²SCAN+rVV10_Å": 101.8, "carriers_trapped_by_the_perfect_sheet": {"about": "In the same cells and methods, the sheet with no defect was searched for a pair of holes or of electrons that traps itself, from joined atoms and broken bonds, and in HSE06 for a single carrier, from a few distortions. A positive depth means that they are lower trapped than in the band, and a negative one that the state is metastable. No barrier to trapping was calculated, and none of this was checked against a measurement.", "states": [{"carriers": "two holes", "structure_in_HSE06": "Of the host's atoms, these have drawn together: S–S from 3.65 to 2.09 Å. Of the host's atoms, these have drawn apart: Hf–S from 2.55 to 3.66 Å (×2). The sheet bends by 0.2 Å across the cell.", "transition": "(+2/0)", "above_the_valence_band_eV": {"HSE06": -0.27, "screened hybrid": 0.06, "r²SCAN+rVV10": -0.7}}]}, "formation_energy_eV_per_formula_unit": {"HSE06": -5.32, "r²SCAN+rVV10": -5.21, "rev-vdW-DF2": -4.72}}, "formation_energy_when_neutral_eV": {"from hcp Zr and α-S": {"HSE06": 4.96, "r²SCAN+rVV10": 4.95, "rev-vdW-DF2": 4.55}, "on the two limits": "They are lower bounds, since a guest's own compounds with the host's elements may form first, which can raise them by several eV.", "Hf-rich, with Zr from hcp Zr": {"HSE06": 2.3, "r²SCAN+rVV10": 2.34, "rev-vdW-DF2": 2.19}, "S-rich, with Zr from hcp Zr": {"HSE06": 4.96, "r²SCAN+rVV10": 4.95, "rev-vdW-DF2": 4.55}}, "charge_with_the_Fermi_level_at_mid_gap": {"HSE06": "+2", "screened hybrid": "+2", "r²SCAN+rVV10": "+2 or +1", "rev-vdW-DF2": "+2 or +1"}, "charges_stable_within_the_gap": {"HSE06": [2, 1, 0, -1], "screened hybrid": [2, 1, 0, -1, -2]}, "charge_transition_levels": [{"transition": "(+2/+1)", "from_the_vacuum_eV": {"HSE06": -5.81, "screened hybrid": -5.84, "r²SCAN+rVV10": -5.88, "rev-vdW-DF2": -6.01, "r²SCAN+rVV10 with spin–orbit coupling": -5.88}, "above_the_valence_band_eV": {"HSE06": 1.25, "screened hybrid": 1.65, "r²SCAN+rVV10": 0.83, "rev-vdW-DF2": 0.51, "r²SCAN+rVV10 with spin–orbit coupling": 0.76}, "below_the_conduction_band_eV": {"HSE06": 0.94, "screened hybrid": 1.4, "r²SCAN+rVV10": 0.8, "rev-vdW-DF2": 0.71, "r²SCAN+rVV10 with spin–orbit coupling": 0.8}}, {"transition": "(+1/0)", "from_the_vacuum_eV": {"HSE06": -5.4, "screened hybrid": -5.4, "r²SCAN+rVV10": -5.45, "rev-vdW-DF2": -5.67, "r²SCAN+rVV10 with spin–orbit coupling": -5.45}, "above_the_valence_band_eV": {"HSE06": 1.66, "screened hybrid": 2.09, "r²SCAN+rVV10": 1.26, "rev-vdW-DF2": 0.85, "r²SCAN+rVV10 with spin–orbit coupling": 1.19}, "below_the_conduction_band_eV": {"HSE06": 0.52, "screened hybrid": 0.96, "r²SCAN+rVV10": 0.37, "rev-vdW-DF2": 0.37, "r²SCAN+rVV10 with spin–orbit coupling": 0.37}}, {"transition": "(0/-1)", "caution": "Some of these results are doubtful; see the notes after them.", "from_the_vacuum_eV": {"HSE06": -4.95, "screened hybrid": -4.92, "r²SCAN+rVV10": -5.02, "rev-vdW-DF2": -5.33, "r²SCAN+rVV10 with spin–orbit coupling": -5.01}, "above_the_valence_band_eV": {"HSE06": 2.11, "screened hybrid": 2.58, "r²SCAN+rVV10": 1.69, "rev-vdW-DF2": 1.19, "r²SCAN+rVV10 with spin–orbit coupling": 1.63}, "below_the_conduction_band_eV": {"HSE06": 0.07, "screened hybrid": 0.48, "r²SCAN+rVV10": -0.07, "rev-vdW-DF2": 0.03, "r²SCAN+rVV10 with spin–orbit coupling": -0.07}, "notes_on_the_results": {"caution": ["The defect overlaps its images, so this value depends on the cell's size. In r²SCAN+rVV10 it moves by +0.14 eV from Γ to the zone's boundary."]}}, {"transition": "(-1/-2)", "from_the_vacuum_eV": {"HSE06": -4.47, "screened hybrid": -4.46, "r²SCAN+rVV10": -4.55, "rev-vdW-DF2": -4.76, "r²SCAN+rVV10 with spin–orbit coupling": -4.54}, "above_the_valence_band_eV": {"HSE06": 2.59, "screened hybrid": 3.03, "r²SCAN+rVV10": 2.16, "rev-vdW-DF2": 1.76, "r²SCAN+rVV10 with spin–orbit coupling": 2.1}, "below_the_conduction_band_eV": {"HSE06": -0.4, "screened hybrid": 0.02, "r²SCAN+rVV10": -0.53, "rev-vdW-DF2": -0.54, "r²SCAN+rVV10 with spin–orbit coupling": -0.54}}], "agreement_of_the_methods": "HSE06, r²SCAN+rVV10 and rev-vdW-DF2 agree on the sign of the formation energy from the elements, and span 0.41 eV, or 8% of the largest. HSE06, screened hybrid, r²SCAN+rVV10 and rev-vdW-DF2 agree on its charge at mid-gap, though a level lies close to there. From the vacuum, the 4 functionals' (+2/+1) levels span 0.20 eV, or 9% of HSE06's gap. From the vacuum, the 4 functionals' (+1/0) levels span 0.27 eV, or 12% of HSE06's gap. From the vacuum, the 4 functionals' (0/-1) levels span 0.41 eV, or 19% of HSE06's gap. From the vacuum, the 4 functionals' (-1/-2) levels span 0.30 eV, or 14% of HSE06's gap.", "states": [{"charge": 2, "method": "HSE06", "net_spin_μB": 2, "structure": "One Zr lies 0.71 Å outwards and 1.26 Å sideways from a site of S, with 2 S at 2.51 Å and 4 Hf at 3.11 (×2), 3.74 and 4.09 Å. The sheet bends by 0.4 Å across the cell.", "largest_moments_μB": ["Zr 1.22", "Hf 0.14", "Hf 0.14", "Hf 0.09", "S 0.05", "S 0.05"], "Bader_charges_e": ["Zr +0.96"], "one_electron_levels_in_the_gap_eV": {"HSE06": ["0.21: up, filled, 35% on S, 34% on Zr, 32% on Hf", "0.62: up, filled, 50% on Zr, 29% on S, 21% on Hf", "0.99: up, filled, 52% on Zr, 28% on S, 20% on Hf", "2.09: up, empty, 45% on Hf, 40% on S, 14% on Zr", "0.73: down, filled, 40% on Hf, 32% on Zr, 28% on S", "2.09: down, empty, 52% on Hf, 36% on S, 12% on Zr"], "r²SCAN+rVV10 with spin–orbit coupling": ["0.11: filled", "0.42: filled", "0.51: filled", "0.78: filled", "1.44: empty", "1.47: empty"]}, "charge_correction_eV": 2.15, "nearest_atoms": ["Zr 0.55 -0.32 1.76", "S 1.19 -2.65 1.07", "S 2.89 0.29 1.07", "Hf -2.46 1.42 -0.40", "Hf -0.55 -1.79 -0.74", "Hf 1.28 1.37 -0.74", "S 1.20 3.21 1.07", "S -2.18 -2.65 1.07", "S -2.29 3.34 1.20", "S -4.04 0.32 1.20", "Hf 3.16 -1.82 -0.46", "S 1.38 -0.80 -2.03", "S -0.64 2.48 -1.83", "S -2.46 -0.69 -1.83"], "next_states_found": [{"higher_by_eV": {"HSE06": 0.17}, "net_spin_μB": 2, "structure": "One Zr lies 0.19 Å beyond the sheet's outer plane of atoms, with 3 S at 2.49 (×2) and 2.67 Å and 4 Hf at 3.01, 3.05, 3.23 and 4.09 Å. A site of S is empty, and around it Hf–Hf is 3.92, 3.94 and 4.44 Å, against 3.65 Å in the perfect sheet. The sheet bends by 0.3 Å across the cell."}, {"higher_by_eV": {"HSE06": 0.19}, "net_spin_μB": 0, "structure": "One Zr lies 0.22 Å beyond the sheet's outer plane of atoms, with 3 S at 2.48 (×2) and 2.70 Å and 4 Hf at 3.03 (×2), 3.26 and 4.13 Å. A site of S is empty, and around it Hf–Hf is 3.93 (×2) and 4.42 Å, against 3.65 Å in the perfect sheet. The sheet bends by 0.3 Å across the cell. Its moments are opposed (a broken-symmetry state), so this isn't a true gap between multiplets."}]}, {"charge": 1, "method": "HSE06", "net_spin_μB": 3, "structure": "One Zr lies 0.70 Å outwards and 1.34 Å sideways from a site of S, with 2 S at 2.53 Å and 4 Hf at 3.05 (×2), 3.55 and 4.12 Å. The sheet bends by 0.3 Å across the cell.", "largest_moments_μB": ["Zr 1.48", "Hf 0.23", "Hf 0.23", "Hf 0.14", "S 0.10", "S 0.10", "Hf 0.09"], "Bader_charges_e": ["Zr +0.84"], "one_electron_levels_in_the_gap_eV": {"HSE06": ["0.22: up, filled, 34% on Hf, 34% on S, 32% on Zr", "0.68: up, filled, 46% on Zr, 28% on S, 27% on Hf", "1.10: up, filled, 44% on Zr, 30% on S, 26% on Hf", "1.40: up, filled, 37% on Zr, 36% on S, 27% on Hf", "0.80: down, filled, 42% on Hf, 30% on Zr, 28% on S", "2.11 (×2): down, empty, 54% on Hf, 39% on S, 8% on Zr"], "r²SCAN+rVV10 with spin–orbit coupling": ["0.10: filled", "0.45: filled", "0.58: filled", "0.81: filled", "1.16: filled", "1.49 (×2): empty"]}, "charge_correction_eV": 0.61, "nearest_atoms": ["Zr 0.58 -0.33 1.84", "S 1.14 -2.71 1.18", "S 2.92 0.37 1.17", "Hf -2.47 1.43 -0.30", "Hf -0.57 -1.76 -0.61", "Hf 1.23 1.37 -0.61", "S 1.19 3.29 1.14", "S -2.25 -2.68 1.14", "S -2.33 3.38 1.27", "S -4.10 0.33 1.27", "Hf 3.05 -1.76 -0.27", "S -2.48 -0.67 -1.74", "S -0.67 2.48 -1.74", "S 1.36 -0.78 -1.95"], "next_states_found": [{"higher_by_eV": {"HSE06": 0.0}, "net_spin_μB": 1, "structure": "One Zr lies 0.62 Å outwards and 1.23 Å sideways from a site of S, with 2 S at 2.51 Å and 4 Hf at 3.01 (×2), 3.71 and 3.98 Å. The sheet bends by 0.4 Å across the cell."}]}, {"charge": 0, "method": "HSE06", "net_spin_μB": 2, "structure": "One Zr lies 0.69 Å beyond the sheet's outer plane of atoms, bridging two atoms, with 2 S at 2.52 Å and 4 Hf at 2.95 (×2), 3.42 and 4.14 Å. A site of S is empty, and around it Hf–Hf is 3.42 and 3.66 (×2) Å, against 3.65 Å in the perfect sheet. The sheet bends by 0.3 Å across the cell.", "largest_moments_μB": ["Zr 1.05", "Hf 0.19", "Hf 0.19", "Hf 0.09", "S 0.06", "S 0.06", "Hf 0.05"], "Bader_charges_e": ["Zr +0.75"], "one_electron_levels_in_the_gap_eV": {"HSE06": ["0.22: up, filled, 36% on Hf, 32% on S, 32% on Zr", "0.64: up, filled, 45% on Zr, 29% on Hf, 26% on S", "1.13: up, filled, 36% on Hf, 33% on S, 32% on Zr", "1.38: up, filled, 35% on S, 33% on Zr, 31% on Hf", "0.62: down, filled, 41% on Hf, 30% on Zr, 29% on S", "1.44: down, filled, 43% on Hf, 35% on S, 22% on Zr", "2.11: down, empty, 54% on Hf, 37% on S, 10% on Zr"], "r²SCAN+rVV10 with spin–orbit coupling": ["0.11: filled", "0.41: filled", "0.46: filled", "0.88: filled", "1.14: filled", "1.17: filled", "1.49: empty"]}, "nearest_atoms": ["Zr 0.61 -0.35 1.86", "S 2.93 0.40 1.25", "S 1.12 -2.74 1.25", "Hf -2.46 1.42 -0.27", "Hf -0.52 -1.67 -0.53", "Hf 1.19 1.29 -0.53", "Hf 2.95 -1.70 -0.24", "S 1.18 3.31 1.18", "S -2.28 -2.67 1.18", "S -2.36 3.40 1.30", "S -4.12 0.35 1.30", "S -0.67 2.49 -1.71", "S -2.50 -0.66 -1.71"], "next_states_found": [{"higher_by_eV": {"HSE06": 0.0}, "net_spin_μB": 0, "structure": "One Zr lies 0.67 Å outwards and 1.36 Å sideways from a site of S, with 2 S at 2.50 Å and 4 Hf at 2.94 (×2), 3.50 and 4.12 Å. The sheet bends by 0.3 Å across the cell. Its moments are opposed (a broken-symmetry state), so this isn't a true gap between multiplets."}, {"higher_by_eV": {"HSE06": 0.26}, "net_spin_μB": 4, "structure": "One Zr lies 0.66 Å outwards and 1.27 Å sideways from a site of S, with 2 S at 2.55 Å and 4 Hf at 3.02 (×2), 3.59 and 3.97 Å. The sheet bends by 0.3 Å across the cell."}]}, {"charge": -1, "method": "HSE06", "net_spin_μB": 1, "structure": "One Zr lies 0.68 Å beyond the sheet's outer plane of atoms, bridging two atoms, with 2 S at 2.47 Å and 4 Hf at 2.94 (×2), 3.37 and 4.18 Å. A site of S is empty, and around it Hf–Hf is 3.41 and 3.68 (×2) Å, against 3.65 Å in the perfect sheet. The sheet bends by 0.3 Å across the cell.", "largest_moments_μB": ["Zr 0.35", "Hf 0.10", "Hf 0.07", "Hf 0.06", "Hf 0.06", "Hf 0.06", "Hf 0.06"], "Bader_charges_e": ["Zr +0.78"], "one_electron_levels_in_the_gap_eV": {"HSE06": ["0.58: up, filled, 41% on Hf, 32% on Zr, 27% on S", "1.29: up, filled, 42% on Hf, 34% on S, 25% on Zr", "1.32: up, filled, 38% on Hf, 38% on Zr, 24% on S", "1.58: up, filled, 40% on Hf, 36% on S, 24% on Zr", "0.71: down, filled, 42% on Hf, 31% on Zr, 26% on S", "1.45: down, filled, 43% on Hf, 34% on S, 22% on Zr", "1.53: down, filled, 42% on Hf, 34% on Zr, 25% on S", "2.13: down, empty, 54% on Hf, 41% on S, 5% on Zr"], "r²SCAN+rVV10 with spin–orbit coupling": ["0.39: filled", "0.53: filled", "1.00 (×2): filled", "1.18: filled", "1.27 (×2): filled"]}, "charge_correction_eV": 0.34, "nearest_atoms": ["Zr -0.63 -0.36 1.85", "S -1.09 -2.72 1.25", "S -2.90 0.42 1.25", "Hf 2.48 1.43 -0.28", "Hf 0.51 -1.67 -0.52", "Hf -1.19 1.28 -0.52", "Hf -2.92 -1.69 -0.24", "S -1.16 3.34 1.19", "S 2.31 -2.67 1.19", "S 4.14 0.36 1.30", "S 2.39 3.41 1.30", "S 2.52 -0.65 -1.70", "S 0.69 2.51 -1.70", "S -1.31 -0.76 -2.01"], "next_states_found": [{"higher_by_eV": {"HSE06": 0.2}, "net_spin_μB": 3, "structure": "One Zr lies 0.65 Å outwards and 1.31 Å sideways from a site of S, with 2 S at 2.54 Å and 4 Hf at 2.92 (×2), 3.47 and 3.93 Å. The sheet bends by 0.3 Å across the cell."}]}, {"charge": -2, "method": "HSE06", "net_spin_μB": 0, "structure": "One Zr lies 0.72 Å beyond the sheet's outer plane of atoms, bridging two atoms, with 2 S at 2.45 Å and 3 Hf at 2.92 (×2) and 3.30 Å. A site of S is empty, and around it Hf–Hf is 3.37 and 3.63 (×2) Å, against 3.65 Å in the perfect sheet. The sheet bends by 0.2 Å across the cell.", "Bader_charges_e": ["Zr +0.76"], "one_electron_levels_in_the_gap_eV": {"HSE06": ["0.70: filled, 42% on Hf, 31% on Zr, 26% on S", "1.36: filled, 44% on Hf, 33% on S, 23% on Zr", "1.50: filled, 41% on Hf, 34% on Zr, 24% on S", "1.72: filled, 46% on Hf, 36% on S, 18% on Zr"], "r²SCAN+rVV10 with spin–orbit coupling": ["0.48 (×2): filled", "1.07 (×2): filled", "1.16 (×2): filled", "1.38 (×2): filled"]}, "charge_correction_eV": 1.65, "nearest_atoms": ["Zr 0.66 -0.38 1.92", "S 2.88 0.45 1.29", "S 1.05 -2.72 1.29", "Hf -2.46 1.42 -0.27", "Hf -0.53 -1.64 -0.43", "Hf 1.16 1.28 -0.44", "Hf 2.89 -1.67 -0.14", "S 1.13 3.36 1.24", "S -2.35 -2.66 1.24", "S -4.18 0.39 1.31", "S -2.43 3.42 1.31", "S -2.56 -0.66 -1.68", "S -0.71 2.54 -1.68", "S 1.29 -0.75 -1.94"]}], "lowest_neutral_shapes_of_the_search": [{"method": "r²SCAN+rVV10, roughly, in the small cell", "above_the_lowest_eV": 0.0, "net_spin_μB": 2, "structure": "One Zr lies 0.72 Å outwards and 1.39 Å sideways from a site of S, with 2 S at 2.54 Å and 4 Hf at 2.93 (×2), 3.44 and 4.16 Å."}, {"method": "r²SCAN+rVV10, roughly, in the small cell", "above_the_lowest_eV": 0.16, "net_spin_μB": 0, "structure": "One Zr lies 0.19 Å outwards and 1.39 Å sideways from a site of S, with 3 S at 2.50 (×2) and 2.75 Å and 4 Hf at 2.96 (×2), 3.17 and 3.76 Å."}], "run_times": ["r²SCAN+rVV10 single point in our DFT code (36 atoms): 14 s on 4 vCPUs (AMD EPYC).", "r²SCAN+rVV10 rough relaxations of the search, up to eight in turn, in our DFT code, 19 runs (36 atoms): 73 to 2,622 s each on 4 vCPUs (AMD EPYC 9755).", "relaxations with a learned potential, and not DFT (36 atoms): 11 s on one shared H100.", "r²SCAN+rVV10 single point in our DFT code, 7 runs (108 atoms): 43 to 273 s each on 16 vCPUs (AMD EPYC, AMD EPYC 9755).", "r²SCAN+rVV10 relaxation in our DFT code, 18 runs (108 atoms): 178 to 839 s each on 16 vCPUs (AMD EPYC 9755).", "HSE06 single point in our DFT code (108 atoms): 17 s on one H200.", "HSE06 relaxation in our DFT code, 21 runs (108 atoms): 15 to 46 s each on one H100.", "HSE06 search for a lower electronic state in our DFT code, 5 runs (108 atoms): 40 to 55 s each on one H100.", "r²SCAN+rVV10 search for a lower electronic state in our DFT code, 7 runs (108 atoms): 503 to 3,526 s each on 16 vCPUs (AMD EPYC 9755).", "screened hybrid single point in our DFT code (108 atoms): 38 s on one H200.", "screened hybrid single point with a search for a lower electronic state in our DFT code, 5 runs (108 atoms): 54 to 138 s each on one H100.", "rev-vdW-DF2 single point in our DFT code (108 atoms): 30 s on 16 vCPUs (AMD EPYC).", "rev-vdW-DF2 relaxation with a search for a lower electronic state in our DFT code, 5 runs (108 atoms): 197 to 497 s each on 16 vCPUs (AMD EPYC 9755).", "r²SCAN+rVV10 spin–orbit single point in our DFT code (108 atoms): 22 s on one H100.", "r²SCAN+rVV10 spin–orbit single point with a search for a lower electronic state in our DFT code, 5 runs (108 atoms): 20 to 98 s each on one H100."]}